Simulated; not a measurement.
{"formula": "Mg3Cd", "space_group": "P6_3/mmc", "property": "sound speeds, the Debye temperature, and rough estimates of the thermal conductivity", "method": {"name": "Christoffel's equation for sound, starting from the crystal as relaxed in BLYP", "program": "dft", "run_in": "BLYP", "by_quantity": ["Debye temperature, longitudinal speed of sound, transverse speed of sound: BLYP, from the elastic constants"], "in_general": "The elastic constants, from strained cells in the ground state's own method, give the speeds and the Debye temperature. Cahill's model gives the conductivity of a glass, and Slack's formula a rough one for the crystal, with no scattering calculated and the anharmonicity guessed from Poisson's ratio. In our test on 51 measured crystals, with r²SCAN's elastic constants, Slack's was typically off by a factor of 2.6, either way. The ground state's own program gives the stresses. Our own scripts fit the elastic constants to them, and apply the published formulas."}, "structure": {"cell": {"a": 6.408, "c": 5.099}, "sites": [["Mg", "6h", 0.8324, 0.6648, 0.25], ["Cd", "2c", "1/3", "2/3", 0.25]], "relaxed_in": "BLYP", "starting_structure": "a calculated one from the Materials Project"}, "values": {"longitudinal_sound_speed_of_a_polycrystal_in_km/s": 3.94, "shear_sound_speed_of_a_polycrystal_in_km/s": 2.05, "Debye_mean_of_the_sound_speeds_in_km/s": 2.29, "highest_sound_speed_in_any_direction_in_km/s": 4.06, "lowest_sound_speed_in_any_direction_in_km/s": 1.84, "acoustic_impedance_of_a_polycrystal_in_MRayl": 13.4, "Debye_temperature_from_the_elastic_constants_in_K": 240, "least_lattice_thermal_conductivity_at_300_K_by_Cahill's_model_in_W/(m_K)": 0.53, "lattice_thermal_conductivity_at_300_K_by_Slack's_formula_in_W/(m_K)": null}, "notes_on_the_results": {"notes": ["Sound, from the elastic constants by the DFT code's BLYP: in a polycrystal 3.94 km/s lengthwise and 2.05 in shear, from a bulk modulus of 33.7 GPa, a shear modulus of 14.2 GPa and a density of 3.39 g/cm³. Its acoustic impedance is 13.4 MRayl.", "The three waves' speeds in km/s are 3.83, 2.22 and 1.84 along a; 4.05, 2.22 and 2.22 along c. Over all directions they range from 1.84 to 4.06.", "Debye temperature: 240 K, from a mean speed of 2.29 km/s, which is over the single crystal's directions and weights the slowest waves most.", "Cahill's model gives 0.53 W/(m K) at 300 K for the conductivity that its lattice would have as a glass, which is roughly the least that it could have.", "In BLYP it is a metal, whose electrons carry and scatter heat, so Slack's estimate is left out."]}, "run_times": {"this_calculation": ["BLYP relaxation in a fixed cell for the elastic constants, 4 runs (8 atoms, 1,573 k-points): from 11 s (2 steps) to 59 s (4 steps) on 16 vCPUs (Intel Xeon), summing to 2.2 min."]}}